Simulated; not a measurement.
{"formula": "Ag2CdGeS4", "space_group": "Pmn2_1", "property": "point defect", "of": {"defect": "Ag on Cd's site"}, "method": {"name": "HSE06 supercell at one k-point, with the atoms held where r²SCAN left them after a search in PBEsol, and corrected for its size", "program": "VASP 6.6.1, with our DFT code for the band gap and the permittivities, and pydefect 0.10.1 for the correction", "known_error": "This sort of defect wasn't checked systematically, but donors' levels deeper than 0.1 eV were 0.3 eV from measured ones on average, and anion vacancies' 0.5 eV."}, "notes": ["Charges from +3 to −3 were calculated, in a supercell of 48 atoms whose images lie 9.7 Å apart. There, at one mean-value k-point, away from Γ, VASP relaxed 19 defect structures with PBEsol, and then, with r²SCAN, the best at each charge that the defect held. A relaxation stops, often at its first step in the second functional, once it is predicted to gain under 4 meV more in the first or 8 meV in the second, and that gain is counted. One that runs out of steps may have up to 50 meV left. The size correction (after Kumagai and Oba) uses a static permittivity of 8.6 to 9.6 by axis.", "Where Ag has a partly filled d or f shell, its levels are less sure, since its structures and spins are r²SCAN's, and a hybrid too can misplace such a shell.", "Only the nearest neighbours are listed, so longer bonds may be left out.", "The remaining notes are on the crystal's structure and ground state.", "r²SCAN puts Cu's and Ag's filled d levels too high, so such a compound's gap is typically 0.6 to 1.1 eV too narrow, and can close."], "caution": "Some of these results are doubtful; see the notes after them.", "values": {"host_band_gap_eV": 1.76, "stable_charges": [0, -1], "transition_levels": [{"charges": "0/-1", "above_valence_band_eV": null, "below_conduction_band_eV": null}]}, "structure": {"cell": {"a": 7.79, "b": 7.096, "c": 6.656}, "sites": [["Ag", "4b", 0.242, 0.1725, 0], ["Cd", "2a", 0, 0.3583, 0.4812], ["Ge", "2a", 0, 0.6734, 0.9847], ["S", "2a", 0, 0.3809, 0.8657], ["S", "2a", 0, 0.68, 0.319], ["S", "4b", 0.2317, 0.8308, 0.8778]], "relaxed_in": "r²SCAN", "starting_structure": "a calculated one from the Materials Project"}, "ground_state": {"method": "r²SCAN", "program": "our DFT code", "energy_above_hull_meV_per_atom": 0, "magnetic_order": "none"}, "notes_on_the_results": {"notes": ["VASP then ran HSE06 on three of the defect's structures and on the perfect cell, with the atoms held. Those are the states that were stable in r²SCAN or might become so, and the hybrid hasn't tested any other charge. The valence-band top is the perfect cell's highest level, moved by r²SCAN's step from its k-point to the true top, and the gap of 1.8 eV is HSE06's by our DFT code.", "A carrier that is widely spread in r²SCAN isn't shown to be localised in the hybrid. In so small a cell its exchange with itself and the size correction then make its level too deep, so that isn't settled. In our tests such acceptors came out 0.15 to 0.35 eV deeper than measured.", "As the Fermi level rises through the gap, the defect's charge goes from 0 to −1. (0/−1) isn't settled, and came out 0.22 eV above the valence-band top and 1.54 eV below the conduction-band bottom. No positive state was found to be stable in the gap (though the crossing (+1/0) lies only 0.17 eV inside the valence band).", "Counting from the valence-band top, the study from r²SCAN's energies, in the same gap, has (0/−1) shallow, about 0.11 eV from the valence-band top by a hydrogen-like model.", "At a charge of −1, it has 4 S at 2.53 to 2.58 Å, where Cd had 4 S at 2.52 to 2.58 Å. At a charge of 0, with one unpaired electron, it has 4 S at 2.51 to 2.57 Å, where Cd had 4 S at 2.52 to 2.58 Å.", "Another form of this crystal is 3 meV per atom lower, so this one may be unstable to a distortion that this supercell can't hold."]}, "run_times": {"this_property": ["Our DFT code, r²SCAN single point (16 atoms, 36 k-points): 12 s on 4 vCPUs (AMD EPYC).", "Our DFT code, HSE06 single point (16 atoms, 54 k-points): 1.9 min on 16 vCPUs (AMD EPYC).", "Our DFT code, r²SCAN single point with band energies (16 atoms, 54 k-points, bands at 4 k-points): 22 s on 4 vCPUs (AMD EPYC).", "Our DFT code, r²SCAN DFPT Γ-point phonons, permittivity and Born charges with their ground state (16 atoms, 72 k-points, 294-point k-mesh for the density and further k-points of its own for the field's response): 6.5 min on 16 vCPUs (Intel Xeon).", "pydefect, finite-size charge corrections, 25 runs: 2 to 3 s each on 4 vCPUs, summing to 51 s.", "Its runs, timed or not, include those on the perfect crystal, and the semilocal search for the defect's structures."]}}